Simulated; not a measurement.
{"formula": "SrLa2In3", "space_group": "P4/mmm", "property": "Bader charges", "method": {"name": "r²SCAN, with Bader's analysis of the density", "program": "our DFT code", "known_error": "In our tests on over 100 crystals, our DFT code's and VASP's mean charges of an element differed by 0.01 e in the median, and by about 0.3 e at most, in perchlorates, where our DFT code's match a calculation with all the electrons."}, "notes": ["Sites are numbered by element in the order of the structure's list, and are given only where an element's atoms differ by 0.05 e or more.", "A Bader charge is not an oxidation state: in a salt it's usually smaller, and in an alloy it also counts how the atoms share the space.", "Our own script averages the atoms' charges, and gives any maximum of the density on a bond between two like atoms of a non-metal or metalloid to those atoms.", "Electrons between the atoms, as in an electride, count as an atom's unless the density has a maximum there."], "structure": {"cell": {"a": 4.012, "c": 11.875}, "sites": [["Sr", "1a", 0, 0, 0], ["La", "2g", 0, 0, 0.3335], ["In", "1d", 0.5, 0.5, 0.5], ["In", "2h", 0.5, 0.5, 0.1759]], "relaxed_in": "r²SCAN", "starting_structure": "a calculated one from the Alexandria database"}, "values": {"mean_charges_e": {"Sr": 1.28, "La": 1.2, "In": -1.23}, "charges_of_unlike_sites_e": {"In1": -1.13, "In2": -1.28}, "mean_basin_volumes_Å3": {"Sr": 21.7, "La": 26.7, "In": 38.7}}, "ground_state": {"method": "r²SCAN", "program": "our DFT code", "energy_above_hull_meV_per_atom": 31, "magnetic_order": "none"}, "run_times": {"this_property": ["Our DFT code, r²SCAN single point with Bader charges (6 atoms, 432 k-points): 15 s on 4 vCPUs (AMD EPYC)."]}}